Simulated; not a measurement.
{"formula": "ZrRh3", "space_group": "Pm-3m", "property": "the elastic constants, and the bulk, shear and Young's moduli, in HSE06+D3", "method": {"name": "small strains in HSE06, starting from the crystal as relaxed in HSE06+D3", "program": "dft", "run_in": "HSE06+D3", "as_run": ["The DFT code strained the relaxed crystal in HSE06+D3. Its stresses are corrected for a coarse k-mesh by runs of r²SCAN+rVV10. r²SCAN has next to no gap there, so that correction is rough."], "in_general": "The crystal is relaxed in HSE06, with D3 dispersion if its ground state is in HSE06+D3 or has layers, chains or molecules, and strained slightly along each independent direction, in its magnetic order. Each cell's atoms are relaxed on a coarse k-mesh, and r²SCAN's change of stress on a fine one corrects for that, except in magnetic, correlated or nearly gapless insulators. The moduli are Hill's means at 0 K. The DFT code relaxes the crystal and each strained cell's atoms, and gives the stresses. Our own scripts combine them and fit the constants."}, "caution": "Some of these results are doubtful; see the notes after them.", "structure": {"cell": {"a": 3.858}, "sites": [["Zr", "1a", 0, 0, 0], ["Rh", "3c", 0, 0.5, 0.5]], "relaxed_in": "HSE06+D3", "starting_structure": "a measured one from the Crystallography Open Database"}, "values": {"bulk_modulus_in_HSE06+D3_in_GPa": 267, "shear_modulus_in_HSE06+D3_in_GPa": 153, "Young's_modulus_in_HSE06+D3_in_GPa": 385}, "notes_on_the_results": {"notes": ["The DFT code strained the relaxed crystal in HSE06+D3. Its stresses are corrected for a coarse k-mesh by runs of r²SCAN+rVV10. r²SCAN has next to no gap there, so that correction is rough.", "Elastic constants in GPa (atoms relaxed under strains of about 2%): C₁₁ = 417, C₁₂ = 192, C₄₄ = 188.", "A polycrystal, by Hill's mean: bulk modulus 267 GPa, shear modulus 153 GPa, Young's modulus 385 GPa, Poisson's ratio 0.26.", "With 686 k-points on the coarse mesh in place of 500, the bulk and shear moduli are 267 and 152 GPa, and single strains' stiffnesses move by up to 1%.", "Held at the hybrid's lattice and not its own, and with its atoms relaxed, r²SCAN+rVV10 gives a bulk modulus of 292 GPa and a shear modulus of 145 GPa."], "on_the_method": {"caveats": ["With 686 k-points on the coarse mesh in place of 500, the bulk and shear moduli are 267 and 152 GPa, and single strains' stiffnesses move by up to 1%."]}}, "run_times": {"this_calculation": ["r²SCAN+rVV10 relaxation in a fixed cell for the elastic constants, 3 runs (4 atoms, 19×19×19 k-mesh, 1 step): 6 to 20 s each on 16 vCPUs, summing to 44 s.", "HSE06+D3 relaxation in a fixed cell for the elastic constants, 2 runs (4 atoms, 500 k-points, 1 step): 38 s each on 16 vCPUs (AMD EPYC).", "r²SCAN+rVV10 single point for the elastic constants, 4 runs (4 atoms): from 4 s (500 k-points) to 7 s (686 k-points) on 4 vCPUs (AMD EPYC), summing to 22 s.", "r²SCAN+rVV10 single point for the elastic constants, 2 runs (4 atoms, 19×19×19 k-mesh): 8 to 9 s each on 16 vCPUs (AMD EPYC).", "HSE06+D3 single point for the elastic constants, 2 runs (4 atoms, 686 k-points): 55 to 98 s each on 16 vCPUs.", "Together these used 79 vCPU-minutes."]}}